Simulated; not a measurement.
{"formula": "KBa2V2F11", "space_group": "C2/m", "property": "magnetic ground state among collinear orders", "method": {"name": "r²SCAN+U (U = 1 eV on V)", "program": "dft", "known_error": "On oxides and halides with a U in our tests, it told rightly whether a magnet has a net moment or is an antiferromagnet in 158 of 184, missed measured ordered moments by 0.3 μB on average, and gave an order to 10 of 11 that really have none. Its competing phases and elements may have used any of our builds. Put on one zero, their energies agreed within 0.13 meV per atom in nine of ten, but about one magnetic run in fifty ended in another state."}, "notes": ["The moments are spins alone, and a site's is that within a sphere whose radius is about 0.4 of its atom's shortest bond.", "In our tests on five chlorides and bromides, the gap in r²SCAN with a U was up to 1.5 eV too narrow. We have tested no fluoride, whose gap may be several eV too narrow.", "With a U, an order of the d orbitals can distort a crystal far more than it really does."], "caution": "Some of these results are doubtful; see the notes after them.", "values": {"magnetic_order": "antiferromagnetic", "kind_of_order_is_decided_in_this_method": true, "net_moment_μB_per_formula_unit": 0.0, "site_moments_μB": {"V": [1.52, -1.52]}, "list_of_orders": [{"order": "the ground state's order (spins opposed in all of the V–V pairs at 3.86 Å, all at 5.76 Å and none at 5.85 Å)", "energy_meV_per_magnetic_atom": -9.0}, {"order": "spins opposed in all of the V–V pairs at 3.86 Å, half at 5.76 Å and none at 5.85 Å", "energy_meV_per_magnetic_atom": -9.0}, {"order": "spins opposed in all of the V–V pairs at 3.86 Å, half at 5.76 Å and all at 5.85 Å", "energy_meV_per_magnetic_atom": -9.0}, {"order": "spins opposed in all of the V–V pairs at 3.86 Å, none at 5.76 Å and none at 5.85 Å", "energy_meV_per_magnetic_atom": -8.9}, {"order": "parallel spins", "energy_meV_per_magnetic_atom": 0}]}, "structure": {"cell": {"a": 16.687, "b": 5.813, "c": 5.842, "beta": 108.68}, "sites": [["K", "2a", 0, 0, 0], ["Ba", "4i", 0.2503, 0, 0.7537], ["V", "4i", 0.3779, 0, 0.3672], ["F", "2d", 0, 0.5, 0.5], ["F", "4i", 0.2524, 0, 0.2348], ["F", "8j", 0.1265, 0.2661, 0.8674], ["F", "8j", 0.135, 0.2684, 0.4118]], "relaxed_in": "r²SCAN+U (U = 1 eV on V)", "starting_structure": "a calculated one, made by putting other elements into a structure from the Materials Project or the Crystallography Open Database and relaxing it with the learned potential PET-OMat"}, "ground_state": {"method": "r²SCAN+U", "program": "dft", "energy_above_hull_meV_per_atom": 34}, "notes_on_the_results": {"notes": ["By their coarse meshes of k-points, the list's energies can be several meV off.", "The crystal's relaxation began in space group I4/mmm with 16 atoms in the primitive cell, and didn't keep that symmetry.", "Spins are opposed in all of the V–V pairs at 3.87 Å. The spins form alternating (100) layers, 3.9 to 4.0 Å apart. In the usual tetragonal axes of the undistorted crystal, they are (001) layers. The pairs that F bridges at over 140° are V–F–V at 3.87 Å (180°), all opposed.", "This is the lowest state found from 13 collinear starts. The list's distances and energies, per V, are from rougher runs with fewer k-points, on the structure relaxed from parallel spins. With the two compared states relaxed and with the full k-points, this state lies 12.5 meV per V below parallel spins. The list leaves out further states, from −0.1 up.", "The electrons with a U may settle in several states, and this is the lowest that a search found in this cell. The orbitals with a U have less symmetry than the starting structure, and the atoms were free to follow. A run that starts from free atoms' orbitals, with high parallel spins, ends instead in another insulating state. That lies 38 meV per atom above the lowest state that a search of the orbitals finds, with both on a starting guess that a learned potential had relaxed and DFT hadn't."]}}